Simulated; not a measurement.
{"formula": "YSc2Pt", "space_group": "Immm", "property": "optical response and colour of a metal", "method": {"name": "r²SCAN", "program": "dft", "known_error": "In our tests on 21 metals, its reflectance near 633 nm missed the measured one by 4 percentage points in the median, but by 19 to 28 in copper, TiN and AuAl₂, and in an earlier test by 38 in VN."}, "notes": ["The spectrum is that of independent particles, without local fields or spin–orbit coupling. The free electrons' damping isn't calculated, but taken as 0.1 eV. The transitions between bands are smeared by 0.1 eV, and their lifetimes, which would smooth peaks and dips, are left out.", "A reflectance is a flat surface's at normal incidence, and the colour is that of its mirror reflection in daylight. They and ε are means over polarisations. The film is free-standing and has that mean ε, and the sunlight is AM1.5G. The sphere is far smaller than the wavelength, and a value for a range is a mean over photon energy.", "The lowest plasmon is taken as the first energy at which ε₁ rises through zero with an ε₂ under 2, or under 5 if that zero is sharp. The strongest peak of energy loss can lie far higher. Over 8 eV ε₁ often grazes zero, so the plasmon can be many eV wide, and another zero could have counted. Its energy hasn't been tested against measurement."], "structure": {"cell": {"a": 3.469, "b": 5.04, "c": 10.574}, "sites": [["Y", "2a", 0, 0, 0], ["Sc", "4j", 0.5, 0, 0.2978], ["Pt", "2c", 0.5, 0.5, 0]], "relaxed_in": "r²SCAN", "starting_structure": "a calculated one from the Alexandria database"}, "values": {"unscreened_plasma_energy_of_free_electrons_eV": 4.24, "least_unscreened_plasma_energy_over_polarisations_eV": 3.85, "polarisation_of_plasmon_and_onset": "along a", "lowest_plasmon_eV": 12.74, "interband_onset_eV": null, "reflectance_percent": {"450 nm": 50, "550 nm": 54, "633 nm": 55, "650 nm": 55}, "permittivity_at_633_nm": {"ε1": -4.0, "ε2": 16}, "interband_ε2": {"0.5 eV": 35, "0.75 eV": 33, "1 eV": 26, "1.25 eV": 23, "1.5 eV": 18, "2 eV": 16, "3 eV": 6.8, "5 eV": 7.5}, "plasmonic_quality_−ε1/ε2_at_633_nm": 0.25, "colour_CIELAB": {"L*": 78, "a*": 0, "b*": 5, "C*": 5}, "sunlight_absorbed_by_an_opaque_piece_percent": 42, "daylight_through_a_10_nm_film_percent": 32, "width_of_hyperbolic_range_eV": 0.0, "absorption_of_a_small_sphere_in_water_um2_per_um3": {"400 to 700 nm": 25, "700 to 1350 nm": 6.9}, "mean_interband_ε2_from_800_to_2500_nm": 27}, "ground_state": {"method": "r²SCAN", "program": "dft", "energy_above_hull_meV_per_atom": 102, "magnetic_order": "none"}, "notes_on_the_results": {"notes": ["The free electrons' plasma energy is 4.24 eV (4.9 along a, 3.8 along b and 3.9 along c). The plasmon is given for light polarised along a, where the crystal conducts best. That polarisation's ε₁ first rises through zero at 1.82 eV, but with an ε₂ of 11 that is too damped to count as a plasmon. The lowest zero that is sharp, or has little loss, is the plasmon at 12.74 eV.", "For light polarised along a, the ε₂ of the transitions between bands is already over 1 at 0.3 eV, the lowest energy that is looked at, so no onset is given. A clear window, in which it stays under 1 just above the plasmon, is looked for only where the plasmon lies under 5 eV.", "At 633 nm, by axis, ε is 1.8 + 13i along a, −5.5 + 13i along b and −8.5 + 22i along c. Depending on the polarisation, it reflects 45% along a, 57% along b and 64% along c, a contrast of 19 points.", "The absorption of a small sphere of it in water has no strong, clear peak between 0.5 and 5 eV, but rises to 51 μm² per μm³ by 5 eV. The sphere's plasmon needs ε₁ near −3.5 and a small ε₂.", "From 4.78 eV to 5.63 eV, ε₁ is negative for one polarisation and positive for another, and that is the widest of several such stretches. But to count as hyperbolic it has to be larger in size than ε₂ in both, and no such range is 0.05 eV wide. Within that stretch it comes nearest at 5.11 eV, where ε is −1.9 + 8.0i along a, 1.9 + 8.1i along b and 1.3 + 7.9i along c."]}, "run_times": {"this_property": ["r²SCAN single point with independent-particle optics (4 atoms, 648 k-points, 324-point k-mesh for the optics, 74 bands, k·p interpolation between the k-points): 54 s on 4 vCPUs (Intel Xeon)."]}}